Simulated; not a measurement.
{"formula": "CoFe2O4", "space_group": "Imma", "property": "the elastic constants, and the bulk, shear and Young's moduli, in a hybrid", "method": {"name": "small strains in a hybrid, starting from the crystal as relaxed in HSEsol", "program": "dft", "run_in": "HSEsol", "as_run": ["The DFT code strained the relaxed crystal in HSEsol. Its stresses aren't corrected for its coarse k-mesh, since r²SCAN may not hold this insulator's state."], "by_quantity": ["elastic constant C₁₁, elastic constant C₁₂, elastic constant C₁₃, elastic constant C₃₃, elastic constant C₄₄, elastic constant C₆₆: HSEsol; in the model cell's axes, which needn't be the real crystal's"], "in_general": "The crystal is strained slightly along each independent direction, in the hybrid that relaxed it and its own magnetic order. Each cell's atoms are relaxed on a coarse k-mesh, and r²SCAN's change of stress on a fine one corrects for that, except in a magnetic or correlated insulator, or where a strain nearly closes r²SCAN's gap. The moduli are Hill's means at 0 K. The DFT code relaxes the crystal and each strained cell's atoms, and gives the stresses. Our own scripts combine them and fit the constants.", "caveats": ["The real crystal is a cubic spinel that is mostly inverse, with Co and Fe mixed on the octahedral sites. This is an ordered model of the wholly inverse one, in Imma, whose a and b axes lie at 45° to the cube's."]}, "caution": "Some of these results are doubtful; see the notes after them.", "structure": {"cell": {"a": 5.879, "b": 5.838, "c": 8.32}, "sites": [["Co", "4a", 0, 0, 0], ["Fe", "4c", 0.25, 0.25, 0.25], ["Fe", "4e", 0, 0.25, 0.6199], ["O", "8h", 0, 0.0148, 0.2508], ["O", "8i", 0.2432, 0.25, 0.0106]], "relaxed_in": "HSEsol", "starting_structure": "a guess, made by putting its elements into the structure of NiFe2O4 from the Materials Project"}, "values": {"bulk_modulus_in_GPa": 209, "shear_modulus_in_GPa": 76, "Young's_modulus_in_GPa": 204}, "notes_on_the_results": {"notes": ["The DFT code strained the relaxed crystal in HSEsol. Its stresses aren't corrected for its coarse k-mesh, since r²SCAN may not hold this insulator's state.", "Elastic constants in GPa (atoms relaxed under strains of about 1%, x along a and y in the plane of a and b): C₁₁ = 335, C₁₂ = 135, C₁₃ = 164, C₂₂ = 323, C₂₃ = 169, C₃₃ = 288, C₄₄ = 83.2, C₅₅ = 85.7, C₆₆ = 59.6.", "A polycrystal, by Hill's mean: bulk modulus 209 GPa, shear modulus 76.2 GPa, Young's modulus 204 GPa, Poisson's ratio 0.34."]}, "run_times": {"this_calculation": ["HSEsol relaxation in a fixed cell for the elastic constants, 7 runs (14 atoms, 75 k-points, spin-polarised): from 6.2 min (3 steps) to 29 min (7 steps) on 16 vCPUs (AMD EPYC), summing to 1.9 h."]}}